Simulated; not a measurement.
{"formula": "Rb2EuP4O12", "space_group": "I-4", "property": "refractive index and optical absorption", "method": {"name": "r²SCAN by independent particles, moved to HSE06's gap, without excitons, local fields, phonons or spin–orbit coupling", "program": "dft", "known_error": "We have no test on magnets, and in our tests on 54 other crystals with direct gaps over 1.2 eV, it missed the refractive index measured below the gap by 3% on average."}, "notes": ["The onsets share the error of HSE06's gap. In our tests on three rock-salt chalcogenides of divalent europium, HSE06's gap was 1 to 1.5 eV narrower than the measured one, and we have no test on its other compounds.", "The remaining notes are on the crystal's structure and ground state.", "r²SCAN can make the volume of a compound of divalent Eu 5% too small.", "r²SCAN puts europium's filled 4f states too high, so the real gap may be much wider than r²SCAN's.", "r²SCAN can choose the wrong magnetic order, or give one to a crystal that really has none."], "caution": "Some of these results are doubtful; see the notes after them.", "structure": {"cell": {"a": 7.593, "c": 10.288}, "sites": [["Rb", "4e", 0, 0, 0.1729], ["Eu", "2c", 0, 0.5, 0.25], ["P", "8g", 0.158, 0.2135, 0.5306], ["O", "8g", 0.0488, 0.8096, 0.5662], ["O", "8g", 0.1237, 0.6861, 0.0462], ["O", "8g", 0.1853, 0.7474, 0.3442]], "relaxed_in": "r²SCAN", "starting_structure": "a guess, made by putting other elements into another crystal's structure, and relaxing or resizing it with learned potentials"}, "values": {"refractive_index_at_long_wavelengths": 1.55, "electronic_permittivity": 2.4, "refractive_index_at_589_nm": 1.56, "refractive_index_at_589_nm_by_polarisation": {"across c": 1.56, "along c": 1.57}, "birefringence_at_long_wavelengths": 0.011, "birefringence_at_589_nm": 0.011, "abbe_number": 60, "onset_of_direct_absorption_at_1_per_μm_eV": 4.39, "onset_above_band_gap_eV": 1.49, "onset_of_direct_absorption_at_10_per_μm_eV": 4.47, "direct_absorption_at_589_nm_per_μm": 0, "efficiency_of_an_ideal_solar_cell_0.5_μm_thick_by_direct_absorption_percent": 0.3}, "ground_state": {"method": "r²SCAN", "program": "dft", "energy_above_hull_meV_per_atom": 5, "magnetic_order": "ferromagnetic", "kind_of_order_is_decided_in_this_method": false}, "notes_on_the_results": {"notes": ["Every transition is moved up by 2.14 eV, which makes the least direct gap 2.89 eV, as in HSE06. That is also its band gap.", "The transition across r²SCAN's least direct gap, at Γ, is forbidden or nearly so: its Kane energy 2|p|²/m is under 0.01 eV. No transition at that point up to 3.0 eV higher has a mean Kane energy of 1 eV.", "Direct absorption that is under 1 per μm, but can still matter in a thick piece, begins at the least direct gap of 2.89 eV.", "The polarisations' onsets lie close together: their spread, from where one reaches 1 per μm to where all do, is 0.02 eV.", "Up to 10 eV, the mean ε₂, smoothed by 0.1 eV, has peaks of 0.45 at 4.5 eV and 0.29 at 5.1 eV.", "Sunlight (AM1.5G) offers 2.5 mA/cm² above the band gap of 2.89 eV, of which a film 500 nm thick on a mirror, with no reflection at its front, absorbs 0.1. With only the radiative loss of a perfect absorber with that gap, a film's efficiency would be 0.3%. That is as uncertain as the absorption near the edge.", "The shift exceeds the gap that it corrects, so the strength of the absorption near the edge is uncertain. Where that absorption is strong, the index is uncertain too, even at long wavelengths. In a magnet one shift for all transitions is crude, and those within an ion's own shell, which colour many such crystals, are missing. r²SCAN misplaces the f levels of Eu, so the transitions from or to them are unreliable.", "The remaining notes are on the crystal's structure and ground state.", "The magnetic order is undecided, since the lowest states are too close to rank with confidence. The spins lie 7.4 Å or more apart and hardly couple, so they would be paramagnetic at all but the lowest temperatures."]}, "run_times": {"this_property": ["HSE06 single point with band energies (19 atoms, 3×3×3 k-mesh, bands at 4 k-points, spin-polarised): 77 s on 16 vCPUs (Intel Xeon).", "r²SCAN single point with independent-particle optics (19 atoms, 128 k-points, 141 bands, k·p interpolation between the k-points, spin-polarised): 1.8 min on 16 vCPUs (Intel Xeon).", "r²SCAN single point with independent-particle optics (19 atoms, 128 k-points, 1 k-point for the optics, 38 empty bands, spin-polarised): 56 s on 16 vCPUs (Intel Xeon).", "Together these used 63 vCPU-minutes."]}}